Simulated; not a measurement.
{"formula": "MgRuPtSn", "space_group": "Pmmm", "property": "plasma frequency and Fermi velocity", "method": {"name": "r²SCAN", "program": "The DFT code and BoltzTraP2 26.3.1", "known_error": "In our tests on 28 metals, its plasma frequencies missed the measured ones by 13% in the median and were mostly too high, most of all in the magnets Fe and FeSn, at 1.7 and 2.6 times the measured."}, "notes": ["BoltzTraP2 interpolated the bands from 3509 irreducible k-points. The sums over the Fermi surface are at 300 K, without spin–orbit coupling. The plasma frequency is Drude's, unscreened. All electrons are taken to have one mean free path λ, which isn't calculated. Correlations that make electrons heavier are left out.", "These are the figures of the magnetic order that is given, and can change much with that order."], "caution": "The crystal's structure or ground state is in some doubt; see the notes after the results.", "structure": {"cell": {"a": 3.394, "b": 4.28, "c": 4.411}, "sites": [["Mg", "1a", 0, 0, 0], ["Ru", "1d", 0.5, 0, 0.5], ["Pt", "1f", 0.5, 0.5, 0], ["Sn", "1g", 0, 0.5, 0.5]], "relaxed_in": "r²SCAN", "starting_structure": "a calculated one from the Alexandria database"}, "values": {"plasma_frequency_eV": 4.14, "rms_fermi_velocity_1e5_m_per_s": 5.8, "resistivity_times_mean_free_path_1e-16_ohm_m2": 18.6, "lowest_plasma_frequency_eV": 3.77, "highest_plasma_frequency_eV": 4.69, "resistivity_times_mean_free_path_along_best_axis_1e-16_ohm_m2": 15.2, "resistivity_times_mean_free_path_along_worst_axis_1e-16_ohm_m2": 21.4, "spin_polarisation_of_current_percent": -7}, "ground_state": {"method": "r²SCAN", "program": "dft", "energy_above_hull_meV_per_atom": 86, "magnetic_order": "ferromagnetic", "kind_of_order_is_decided_in_this_method": false}, "notes_on_the_results": {"notes": ["The plasma frequency is 4.69 eV along a, 3.90 along c and 3.77 along b, with a root mean square of 4.14.", "The resistivity times λ is 15.2 × 10⁻¹⁶ Ω m² along a, 20.7 along c and 21.4 along b, with a harmonic mean of 18.6.", "The mean plasma frequency is 2.82 eV for the majority spin and 3.03 eV for the minority spin, which add in squares. In these sums the two spins have 0.17 and 0.14 states per eV and atom, with root-mean-square velocities of 5.29 and 6.37 × 10⁵ m/s. With one relaxation time, the current's spin polarisation is 7%, in favour of the minority spin.", "The remaining notes are on the crystal's structure and ground state.", "DFT often gives a metal weak moments that the real one lacks, so this one's may not be real.", "The moments vanish in a run with spin–orbit coupling, so the magnetic order that is given may exist only without it."]}, "run_times": {"this_property": ["r²SCAN single point with band energies, 9 runs (4 atoms, 3,380 k-points, spin-polarised): from 13 s (bands at 320 k-points) to 48 s (bands at 1,170 k-points) on 16 vCPUs, summing to 3.6 min.", "BoltzTraP2, band interpolation and Boltzmann transport, 3 runs (4 atoms, 8 bands): from 14 s (200 irreducible k-points) to 23 s (1,280 irreducible k-points) on 4 vCPUs, summing to 51 s.", "BoltzTraP2, band interpolation and Boltzmann transport (4 atoms, 8 bands, 3,509 irreducible k-points): 50 s on 32 vCPUs (Intel Xeon).", "Together these used 88 vCPU-minutes."]}}